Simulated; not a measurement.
{"formula": "CsTa3O6(SeO3)2", "space_group": "P-3m1", "property": "phonon spectrum", "method": {"name": "harmonic phonons by finite displacements in r²SCAN", "program": "Our DFT code for the forces and phonopy 4.13 for the interpolation, with our own scripts for the force constants and sums", "known_error": "In our tests of r²SCAN, 11 of 136 crystals with a measured structure had an imaginary mode, and in 7 crystals whose lowest mode was at 20i to 73i cm⁻¹, VASP's lay within 9 cm⁻¹ of it."}, "notes": ["The force constants are from frozen waves at 4 distinct wavevectors, on a superlattice that is at least 11 Å across.", "The LO–TO splitting is from Born charges and ε∞ found by perturbation theory in our DFT code with r²SCAN.", "The zone's boundary is listed only where a wave doubles the cell.", "The dispersion's lines are in the reciprocal axes of the conventional cell, and run from Γ up to the wave that doubles the primitive cell. A point with * is interpolated, which is least sure for the lowest branches, and can make a real mode imaginary. At ζ = 0 the longitudinal modes have their shift for that direction.", "A negative frequency is an imaginary one.", "The values leave out spin–orbit coupling.", "The remaining notes are on the crystal's structure and ground state.", "In a wide-gap oxide of Ti, V, Nb, Ta, Mo or W, the gap in r²SCAN is typically 0 to 15% below the measured edge of absorption, by our tests."], "caution": "Some of these results are doubtful; see the notes after them.", "values": {"has_imaginary_modes": true, "most_imaginary_frequency_cm-1": -20, "most_imaginary_at": "A", "highest_frequency_cm-1": 1038, "optical_frequencies_at_gamma_cm-1": [-19, 52, 52, 61, 77, 77, 94, 94, 113, 115, 115, 125, 127, 127, 152, 184, 193, 203, 214, 214, 225, 225, 249, 262, 262, 271, 271, 338, 338, 357, 387, 387, 401, 424, 424, 426, 426, 541, 588, 609, 609, 632, 632, 663, 663, 674, 674, 783, 787, 934, 1038], "frequencies_at_zone_boundary_cm-1": {"A": [-20, 19, 19, 28, 47, 47, 66, 77, 77, 95, 95, 113, 115, 115, 127, 128, 128, 164, 185, 193, 203, 214, 214, 226, 226, 249, 262, 262, 270, 270, 339, 339, 387, 387, 388, 401, 424, 424, 427, 427, 588, 589, 610, 610, 630, 630, 666, 666, 672, 672, 784, 787, 985, 1038], "M": [48, 50, 52, 53, 55, 70, 80, 106, 119, 121, 125, 135, 138, 143, 145, 154, 160, 180, 180, 195, 215, 217, 231, 255, 262, 269, 277, 285, 306, 310, 323, 337, 356, 363, 367, 394, 416, 417, 418, 430, 544, 544, 606, 632, 636, 669, 681, 688, 689, 777, 778, 923, 926, 1014], "L": [50, 52, 53, 55, 56, 64, 79, 106, 119, 122, 124, 134, 138, 143, 146, 153, 161, 180, 181, 195, 215, 218, 231, 255, 262, 268, 275, 285, 305, 310, 324, 336, 357, 363, 368, 394, 416, 418, 423, 427, 543, 545, 605, 632, 638, 666, 685, 685, 690, 777, 778, 922, 926, 1014]}, "dispersion_cm-1": {"(ζ, 0, 0)": {"ζ = 0": [-19, 0, 0, 0, 52, 52, 61, 77, 77, 94, 94, 113, 115, 124, 125, 127, 152, 184, 193, 203, 211, 214, 214, 225, 249, 254, 262, 271, 271, 336, 338, 343, 357, 387, 387, 401, 424, 426, 426, 427, 541, 588, 609, 632, 632, 663, 663, 674, 674, 783, 787, 865, 934, 1038], "ζ = 1/4*": [38, 44, 53, 54, 56, 56, 83, 96, 103, 112, 116, 116, 125, 134, 146, 152, 153, 163, 181, 192, 216, 230, 230, 247, 250, 254, 267, 267, 278, 321, 331, 347, 366, 373, 382, 396, 420, 422, 425, 428, 537, 561, 608, 634, 640, 664, 671, 683, 687, 780, 783, 894, 935, 1028], "ζ = 1/2": [48, 50, 52, 53, 55, 70, 80, 106, 119, 121, 125, 135, 138, 143, 145, 154, 160, 180, 180, 195, 215, 217, 231, 255, 262, 269, 277, 285, 306, 310, 323, 337, 356, 363, 367, 394, 416, 417, 418, 430, 544, 544, 606, 632, 636, 669, 681, 688, 689, 777, 778, 923, 926, 1014]}, "(ζ, ζ, 0)": {"ζ = 0": [-19, 0, 0, 0, 52, 52, 61, 77, 77, 94, 94, 113, 115, 124, 125, 127, 152, 184, 193, 203, 211, 214, 214, 225, 249, 254, 262, 271, 271, 336, 338, 343, 357, 387, 387, 401, 424, 426, 426, 427, 541, 588, 609, 632, 632, 663, 663, 674, 674, 783, 787, 865, 934, 1038], "ζ = 1/3*": [53, 54, 54, 64, 82, 82, 107, 107, 123, 123, 127, 134, 145, 145, 159, 159, 161, 172, 196, 196, 216, 235, 235, 250, 266, 272, 272, 284, 284, 308, 323, 323, 352, 371, 378, 378, 416, 422, 422, 426, 543, 543, 621, 637, 637, 657, 669, 687, 687, 777, 777, 927, 927, 1009], "ζ = 1/2": [48, 50, 52, 53, 55, 70, 80, 106, 119, 121, 125, 135, 138, 143, 145, 154, 160, 180, 180, 195, 215, 217, 231, 255, 262, 269, 277, 285, 306, 310, 323, 337, 356, 363, 367, 394, 416, 417, 418, 430, 544, 544, 606, 632, 636, 669, 681, 688, 689, 777, 778, 923, 926, 1014]}, "(0, 0, ζ)": {"ζ = 0": [-19, 0, 0, 0, 52, 52, 75, 77, 77, 94, 94, 113, 115, 115, 125, 127, 127, 166, 184, 193, 203, 214, 214, 225, 225, 249, 262, 262, 271, 271, 338, 338, 387, 387, 388, 401, 424, 424, 426, 426, 588, 589, 609, 609, 632, 632, 663, 663, 674, 674, 784, 787, 985, 1038], "ζ = 1/4*": [-20, 13, 13, 18, 50, 50, 71, 77, 77, 95, 95, 113, 115, 115, 126, 128, 128, 165, 184, 193, 203, 214, 214, 226, 226, 249, 262, 262, 270, 270, 339, 339, 387, 387, 388, 401, 424, 424, 427, 427, 588, 589, 610, 610, 631, 631, 665, 665, 673, 673, 784, 787, 985, 1038], "ζ = 1/2": [-20, 19, 19, 28, 47, 47, 66, 77, 77, 95, 95, 113, 115, 115, 127, 128, 128, 164, 185, 193, 203, 214, 214, 226, 226, 249, 262, 262, 270, 270, 339, 339, 387, 387, 388, 401, 424, 424, 427, 427, 588, 589, 610, 610, 630, 630, 666, 666, 672, 672, 784, 787, 985, 1038]}}, "density_of_states": {"bin_width_cm-1": 100, "percent_of_modes": [14, 23, 17, 13, 7, 4, 13, 4, 1, 3, 2], "percent_imaginary": "<0.1"}, "mean_frequency_cm-1": null, "zero_point_energy_meV_per_atom": null, "vibrational_entropy_J_per_K_mol_atoms": null, "isochoric_heat_capacity_J_per_K_mol_atoms": null}, "structure": {"cell": {"a": 5.549, "c": 10.662}, "sites": [["Cs", "1a", 0, 0, 0], ["Ta", "1b", 0, 0, 0.5], ["Ta", "2d", "1/3", "2/3", 0.3016], ["Se", "2d", "1/3", "2/3", 0.7501], ["O", "6i", 0.1658, 0.8342, 0.3918], ["O", "6i", 0.4925, 0.5075, 0.8233]], "relaxed_in": "r²SCAN", "starting_structure": "a measured one from the Crystallography Open Database"}, "ground_state": {"method": "r²SCAN", "program": "our DFT code", "energy_above_hull_meV_per_atom": 0, "magnetic_order": "none"}, "notes_on_the_results": {"notes": ["There are imaginary modes at 2 of the 4 wavevectors that were calculated. The lowest calculated mode is 20i cm⁻¹ at A. It has 100% of its kinetic energy on O, and moves the atoms mostly perpendicular to c. O moves furthest. So the crystal would probably distort at 0 K, unless zero-point motion prevents it. Heat can make such a structure stable, which harmonic phonons can't show.", "The optical frequencies at Γ are without the shift of the longitudinal modes, which takes none above the highest.", "The sums over the modes don't count as values, since they need every mode to be real. With every imaginary mode taken as a real one of the same size, the sums over the zone give a mean frequency of 348 cm⁻¹, a zero-point energy of 64.7 meV per atom, and at 298 K an entropy of 23.3 and a heat capacity of 19.2 J/(K·mol of atoms). The lowest gap in the spectrum runs from 401 to 416 cm⁻¹."]}, "run_times": {"this_property": ["Our DFT code, r²SCAN single point (18 atoms, 72 k-points): 16 s on 4 vCPUs (AMD EPYC).", "Our DFT code, r²SCAN single point, 57 runs: from 11 s (18 atoms, 72 k-points) to 37 s (36 atoms, 36 k-points) on 16 vCPUs (AMD EPYC), summing to 23 min.", "Our DFT code, r²SCAN DFPT permittivity and Born charges with their ground state (18 atoms, 48 k-points, further k-points of its own for the field's response): 12 s on 16 vCPUs (AMD EPYC).", "phonopy, phonon spectrum and thermal properties from given force constants (18 atoms): 5 s on 4 vCPUs (AMD EPYC).", "phonopy, phonon density of states from given force constants (18 atoms): 3 s on 4 vCPUs (AMD EPYC).", "phonopy, phonon dispersion from given force constants (18 atoms): 2 s on 4 vCPUs (AMD EPYC).", "Together these used 6.2 vCPU-hours."]}}